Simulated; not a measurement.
{"formula": "Cr5SnSe8", "space_group": "Cm", "property": "orbital make-up of the electronic states", "method": {"name": "r²SCAN, with Löwdin's projections of the states", "program": "our DFT code", "known_error": "In our tests on 61 crystals, our DFT code and VASP agreed within 0.05 eV on a centre and 1 point on a share nine times in ten, but another choice of orbitals often changes a share by 10 to 60% of itself, and typically moves a centre by 0.1 eV, or by 0.3 for an early metal's d and 0.7 for a metal's p."}, "notes": ["Our DFT code projects the states on free atoms' orbitals, made orthogonal by Löwdin's method, and our own script averages over energy, so counts and shares are approximate.", "A shell's centre is the mean energy of the middle 80% of its filled states, over all its element's atoms, and its marks are the means around their 10% and 90% points. Its count includes its share of the bonds, so a formally empty shell has one too.", "Energies are from the Fermi level, and states are counted down to −17 eV. A shell may have gaps between its marks, so its centre is a mean and needn't be a level. Weight in a distant band can pull a mark far out, and the centre too.", "Densities of states are of both spins, and are converged to about 5%, except beside narrow peaks and in dips. Those at the Fermi level are averaged over about 0.1 eV, so beside a steep edge they take in its tail.", "The rest of the states lies in shells that aren't named, such as most elements' outer s, or in no orbital, as between the atoms. Most metals' empty p shells aren't projected on, so their neighbours' counts and shares take in part of that weight.", "These states are calculated without spin–orbit coupling, which would split Se 4p and Sn 5p.", "The remaining notes are on the crystal's structure and ground state.", "Without a U, r²SCAN can turn an insulating sulfide or selenide with moments into a metal, as r²SCAN did GaV₄S₈ in our tests, though most such metals had no gap in HSE06 either.", "r²SCAN can give a metal moments that are too large, or that the real one lacks, and can choose the wrong order.", "r²SCAN's large moments on Cr made several metals' volumes over 5% too large in our tests."], "values": {"filled_shells": {"Cr 3d": {"electrons_per_atom": 4.8, "centre_eV": -2.68, "lower_mark_eV": -5.2, "upper_mark_eV": -1.4}, "Sn 5s": {"electrons_per_atom": 1.9, "centre_eV": -6.79, "lower_mark_eV": -9.0, "upper_mark_eV": -2.9}, "Sn 5p": {"electrons_per_atom": 1.7, "centre_eV": null, "lower_mark_eV": null, "upper_mark_eV": -0.8}, "Se 4p": {"electrons_per_atom": 4.6, "centre_eV": -3.55, "lower_mark_eV": -5.6, "upper_mark_eV": -1.5}}, "states_at_the_fermi_level_per_eV_per_atom": 0.23, "mean_states_per_eV_per_atom_in_ranges_from_the_fermi_level": {"−1.5 to 0 eV": 0.33, "−0.3 to 0 eV": 0.17, "0 to 0.3 eV": 0.23, "0 to 1.5 eV": 0.46}, "shares_at_the_fermi_level_percent": {"Cr 3d": 51, "Se 4p": 28, "Sn 5p": 13, "the rest": 8}, "states_at_the_fermi_level_per_eV_per_atom_of_its_element": {"Cr 3d": 0.32, "Sn 5s": 0.01, "Sn 5p": 0.4, "Se 4p": 0.11}}, "structure": {"cell": {"a": 19.236, "b": 3.659, "c": 9.041, "beta": 104.85}, "sites": [["Cr", "2a", 0, 0, 0], ["Cr", "2a", 0.0482, 0, 0.3552], ["Cr", "2a", 0.34, 0, 0.0272], ["Cr", "2a", 0.639, 0, 0.6993], ["Cr", "2a", 0.6864, 0, 0.0591], ["Sn", "2a", 0.8901, 0, 0.4828], ["Se", "2a", 0.1068, 0, 0.8807], ["Se", "2a", 0.1685, 0, 0.5385], ["Se", "2a", 0.2598, 0, 0.2117], ["Se", "2a", 0.425, 0, 0.8504], ["Se", "2a", 0.5102, 0, 0.5246], ["Se", "2a", 0.5802, 0, 0.1856], ["Se", "2a", 0.7656, 0, 0.8765], ["Se", "2a", 0.9148, 0, 0.1857]], "relaxed_in": "r²SCAN", "starting_structure": "a calculated one from the Alexandria database"}, "ground_state": {"method": "r²SCAN", "program": "our DFT code", "energy_above_hull_meV_per_atom": 45, "magnetic_order": "ferromagnetic"}, "notes_on_the_results": {"notes": ["Part of Sn 5p lies far down, among the s bands, which pull its lower mark down to −11.8 eV, and can pull its centre too, which comes out at −4.18 eV, so neither is given as a value.", "Within 1.5 eV of the Fermi level the density of states, per eV and atom and averaged over about 0.1 eV, is highest (0.85) at the upper end of that range. Within 1.5 eV of the Fermi level it is lowest (0.098) at −0.35 eV."]}, "run_times": {"this_property": ["Our DFT code, r²SCAN single point with density of states (14 atoms, 400 k-points, 2,592-point k-mesh for the density of states, spin-polarised): 12 min on 16 vCPUs (AMD EPYC)."]}}